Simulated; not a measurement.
{"reaction": "SnI → Sn + I", "what": "Loss of I from tin monoiodide as a radical, in the gas", "about": "Each species is calculated as one uncharged molecule in vacuum, in its lowest form found, whatever its form in a real solid, liquid or vapour. Molecules are chosen to fill series, and some have never been made.", "series": ["Loss of I from MI as a radical, in the gas", "Loss of X from SnX as a radical, in the gas", "Loss of I from SnIₙ as a radical, in the gas"], "method": {"program": "Our DFT code, in Gaussian basis sets, with all electrons and scalar relativity (X2C).", "structures": "Shapes, conformers and spins were searched with the learned potential OrbMol-v2. The lowest few of each spin were then relaxed in PBE0-D3(BJ), which also gave the harmonic vibrations. That used x2c-TZVPPall on C and H, and the energies' basis on other atoms.", "energies": "Single points on those structures, each with a search for lower electronic states, in x2c-TZVPPall (quadruple zeta from K on) with added diffuse functions, and with no counterpoise correction. Open shells are unrestricted, and so is a singlet where that lowers it. Each species has the spin that is lowest in ωB97M-V, which is the main method. ωB97M(2) is a double hybrid.", "CCSD(T)": "On restricted Hartree–Fock orbitals, in x2c-TZVPPall, plus MP2's change on going to x2c-QZVPPall with added diffuse functions. Hf to Hg instead have cc-pwCVTZ-PP and cc-pwCVQZ-PP, with core potentials. The valence is correlated, with any shells just under it, and the rest is frozen. It isn't extrapolated to a complete basis.", "ωB97M-V in PySCF": "A repeat in a second code, PySCF, on the same structures, in def2-TZVPPD, which has core potentials beyond Kr and otherwise no relativity.", "thermal_terms": "An ideal gas at 1 bar, of rigid rotors with PBE0-D3(BJ)'s unscaled harmonic vibrations. The entropy of modes under about 100 cm⁻¹ is damped by Grimme's formula. Only one conformer counts, so entropies and free energies of floppy molecules are rough. All the methods share these terms, and the spin–orbit shift.", "charges_and_bond_orders": "Intrinsic charges and spin populations come from our DFT code's own form of intrinsic atomic orbitals, and bond orders are Wiberg–Mayer indices in similar orbitals.", "spin_orbit_coupling": "Only degenerate radicals' first-order lowering is counted, from their PBE0 orbitals, or for a free atom from our DFT code's built-in PBE atom."}, "check_against_measurements": "On 36 measured main-group bond enthalpies (nearly all to H, halogens or alkyls, and none of them to Ga or In), ωB97M-V is off by a mean of 10 kJ/mol (3.1%), and passes the marks that were set beforehand. Its changes between like molecules are 18% off, and 40 of the 40 clear ones have the right sign. The other methods' mean errors are PBE0-D3(BJ) 4.7% on 39, r²SCAN-D4 5.4% on 39, ωB97M(2) 3.3%, CCSD(T) 3.3% on 38. Cases that the two ωB97M functionals were probably fitted to don't count for those.", "check_of_the_search": "Of 139 random reactions that were searched again, with 2.5 times the effort and other random starts, 0 of 263 species and 2 of 32 saddles came out over 4 kJ/mol lower. The largest fall in a barrier was 41 kJ/mol (13%). The reaction enthalpies moved by a mean of 0.1 kJ/mol (0.04%). That leaves out 1 whose repeat hadn't ended.", "doubts": ["SnI has a degenerate ground state, whose spin–orbit lowering (about 15 kJ/mol to first order) is treated only roughly, and may be missed in part or wholly. Every method shares that error.", "Sn has a degenerate ground state, whose spin–orbit lowering (about 31 kJ/mol to first order) is treated only roughly, and may be missed in part or wholly. Every method shares that error."], "products_less_reactants": {"enthalpy_at_298_K_kJ_per_mol": {"ωB97M-V": 240.4, "PBE0-D3(BJ)": 258.0, "r²SCAN-D4": 259.7, "ωB97M(2)": 251.2, "CCSD(T)": 246.7, "ωB97M-V in PySCF": 239.0}, "agreement": "The 6 values agree on its sign. They span 21 kJ/mol, or 9% of ωB97M-V's.", "its_parts_kJ_per_mol": {"ωB97M-V electronic energy": 286.2, "spin–orbit shift": -46.9, "PBE0-D3(BJ) zero-point energy": -1.2, "heating to 298 K": 2.2}, "PBE0-D3(BJ)_entropy_at_298_K_J_per_mol_K": 77, "ωB97M-V_Gibbs_energy_at_1_bar_kJ_per_mol": {"298 K": 217, "500 K": 202, "700 K": 185}, "D3(BJ)_dispersion's_part_of_PBE0's_value_kJ_per_mol": 4.9}, "the_broken_bond_in_PBE0-D3(BJ)": {"ligand": "I", "distances_Å": {"Sn–I": 2.717}, "bond_order": 1.22, "relaxed_force_constant_N_per_m": 139, "ligand's_intrinsic_charge_e": -0.21, "ligand's_Bader_charge_e": -0.47, "electronic_energy_to_part_the_unrelaxed_fragments_kJ_per_mol": 303, "their_relaxation_afterwards_kJ_per_mol": {"the rest": 0, "the ligand": 0}}, "ceilings_on_the_rate": {"method": "A rough ceiling, as no path was searched: the equilibrium constant, times the rate at which the two products would rejoin if every collision of hard spheres 5 Å across did so, and at most kT/h. A barrier to rejoining, a change of spin or the need to line up makes the real rate lower, perhaps by powers of ten. It's the forward rate alone, in the high-pressure limit, so a small molecule at a reactor's pressure can be far slower, and a surface far faster. The rates aren't checked against measurements, and an error of 10 kJ/mol changes one 8-fold at 300 °C. The methods share their entropies, whose error can be tenfold too, and isn't in the spread.", "200 °C": {"log10_of_the_rate_per_s": {"ωB97M-V": -12.8, "PBE0-D3(BJ)": -14.7, "r²SCAN-D4": -14.9, "ωB97M(2)": -14.0, "CCSD(T)": -13.5}, "spread_across_methods_in_powers_of_ten": 2.1, "in_ωB97M-V": {"set_by": "the products' parting", "ΔH_kJ_per_mol": 242, "log10_of_the_prefactor_of_exp(−ΔH/RT)_per_s": 13.9}}, "300 °C": {"log10_of_the_rate_per_s": {"ωB97M-V": -8.2, "PBE0-D3(BJ)": -9.8, "r²SCAN-D4": -9.9, "ωB97M(2)": -9.2, "CCSD(T)": -8.8}, "spread_across_methods_in_powers_of_ten": 1.8, "in_ωB97M-V": {"set_by": "the products' parting", "ΔH_kJ_per_mol": 242, "log10_of_the_prefactor_of_exp(−ΔH/RT)_per_s": 13.9}}, "400 °C": {"log10_of_the_rate_per_s": {"ωB97M-V": -4.9, "PBE0-D3(BJ)": -6.3, "r²SCAN-D4": -6.4, "ωB97M(2)": -5.8, "CCSD(T)": -5.4}, "spread_across_methods_in_powers_of_ten": 1.5, "in_ωB97M-V": {"set_by": "the products' parting", "ΔH_kJ_per_mol": 244, "log10_of_the_prefactor_of_exp(−ΔH/RT)_per_s": 14.0}}}, "species": [{"species": "SnI", "name": "tin monoiodide", "formula": "ISn", "spin": "doublet", "⟨S²⟩_in_ωB97M-V": 0.754, "spins_tried": ["doublet", "quartet"], "starts_relaxed": {"by the learned potential": 18, "by DFT, until clearly higher": 2}, "in_PBE0-D3(BJ)": {"bonds_to_the_centre": [{"ligand": "I", "count": 1, "distances_Å": {"Sn–I": 2.717}, "bond_order": 1.22, "relaxed_force_constant_N_per_m": 139, "ligand's_intrinsic_charge_e": -0.21}], "centre's_charge_e": {"intrinsic": 0.21, "Bader": 0.47}, "centre's_intrinsic_spin_population": 0.97, "dipole_moment_D": 2.17, "highest_filled_level_eV": -5.0, "orbital_gap_eV": 1.76, "zero_point_energy_kJ_per_mol": 1.2, "entropy_at_298_K_J_per_mol_K": 272, "strongest_harmonic_infrared_bands_[cm⁻¹,km/mol]": [[196, 22]], "atoms_Å": "Sn 0.000 0.000 0.000; I -0.257 -2.690 0.280"}}, {"species": "Sn", "name": "tin atom", "formula": "Sn", "spin": "triplet", "⟨S²⟩_in_ωB97M-V": 2.003, "spins_tried": ["singlet", "triplet"], "electronic_energies_of_other_low_spins_over_this_one_kJ_per_mol": {"broken-symmetry singlet (a mixture of spins, with ⟨S²⟩ = 1.01 in ωB97M-V)": {"ωB97M-V": 21.4, "PBE0-D3(BJ)": 25.5, "r²SCAN-D4": 20.5, "ωB97M(2)": 26.9}}, "in_PBE0-D3(BJ)": {"centre's_intrinsic_spin_population": 2.0, "dipole_moment_D": 0.0, "highest_filled_level_eV": -5.04, "orbital_gap_eV": 1.82, "zero_point_energy_kJ_per_mol": 0.0, "entropy_at_298_K_J_per_mol_K": 168, "atoms_Å": "Sn 0.000 0.000 0.000"}}, {"species": "I", "name": "iodine atom", "formula": "I", "smiles": "[I]", "spin": "doublet", "⟨S²⟩_in_ωB97M-V": 0.753}], "run_times": ["search over shapes, conformers and spins, with the learned potential OrbMol-v2 (2 atoms): 16 s on 4 vCPUs (AMD EPYC).", "PBE0-D3(BJ) relaxations and vibrations, in our DFT code, 3 runs (1 to 2 atoms): 6 to 171 s each on 4 vCPUs (AMD EPYC).", "single points in four functionals, with PBE0's charges and bond orders, in our DFT code, 4 runs (1 to 2 atoms): 7 to 72 s each on 4 vCPUs (AMD EPYC).", "PBE0 single points without and with spin–orbit coupling, in our DFT code, 3 runs (1 to 2 atoms): 4 to 17 s each on 4 vCPUs (AMD EPYC).", "CCSD(T) in a triple-zeta basis, and MP2 in a quadruple-zeta one, in our DFT code (2 atoms): 27 s on 8 vCPUs (AMD EPYC).", "CCSD(T) in a triple-zeta basis, and MP2 in a quadruple-zeta one, in our DFT code, 2 runs (1 atoms): 5 s each on 4 vCPUs (AMD EPYC).", "PBE0-D3(BJ) single points of the two unrelaxed fragments, in our DFT code (1 atoms): 6 s on 4 vCPUs (AMD EPYC)."]}